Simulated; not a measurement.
{"formula": "KLuS2", "space_group": "R-3m", "property": "band gap under pressure", "method": {"name": "r²SCAN, from cells of slightly less and more volume with the shape and atoms relaxed, at 0 K", "program": "dft", "known_error": "In our tests of r²SCAN on nine mostly stiff crystals without moments, the gap's dE/d ln V was on average 1.0 eV from the measured one and its dE/dP 7 meV per GPa, though a soft crystal's error per GPa can be many times that."}, "notes": ["The remaining notes are on the crystal's structure and ground state.", "The gap in r²SCAN is typically 20 to 30% too narrow, by our tests."], "structure": {"cell": {"a": 3.952, "c": 21.904}, "sites": [["K", "3a", 0, 0, 0], ["Lu", "3b", 0, 0, 0.5], ["S", "6c", 0, 0, 0.2331]], "relaxed_in": "r²SCAN", "starting_structure": "a measured one from the Crystallography Open Database"}, "values": {"gap_slope_with_pressure_meV_per_GPa": -54.3, "gap_slope_with_log_volume_eV": 2.7, "least_direct_gap_slope_with_log_volume_eV": 2.51, "hydrostatic_bulk_modulus_GPa": 49.7}, "ground_state": {"method": "r²SCAN", "program": "dft", "energy_above_hull_meV_per_atom": 0, "band_gap_eV": 2.7, "magnetic_order": "none"}, "notes_on_the_results": {"notes": ["With 2% less and more volume (steps of 0.02 in ln V), and the shape and atoms relaxed, the pressure changes by +1.04 and −0.95 GPa, which is a bulk modulus of 49.7 GPa. Each 1% of volume changes a by 0.30% and c by 0.39%.", "The r²SCAN gap changes by −55 meV when squeezed and by +53 meV when stretched, so dE/d ln V is 2.70 eV and dE/dP is −54.3 meV per GPa.", "The least direct gap changes by −51 meV when squeezed and by +49 meV when stretched, so its dE/d ln V is 2.51 eV and its dE/dP is −50.4 meV per GPa."]}, "run_times": {"this_property": ["r²SCAN relaxation in a fixed cell, 5 runs (4 atoms, 400 k-points): from 8 s (2 steps) to 16 s (3 steps) on 4 vCPUs (AMD EPYC), summing to 58 s.", "r²SCAN single point with band energies, 3 runs (4 atoms, bands at 46 k-points): from 6 s (100 k-points) to 9 s (108 k-points) on 4 vCPUs (AMD EPYC), summing to 22 s.", "Together these used 5.3 vCPU-minutes."]}}